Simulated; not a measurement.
{"formula": "Mg5Pt10Si16", "space_group": "F-43m", "property": "orbital make-up of the electronic states", "method": {"name": "r²SCAN, with Löwdin's projections of the states", "program": "our DFT code", "known_error": "In our tests on 61 crystals, our DFT code and VASP agreed within 0.05 eV on a centre and 1 point on a share nine times in ten, but another choice of orbitals often changes a share by 10 to 60% of itself, and typically moves a centre by 0.1 eV, or by 0.3 for an early metal's d and 0.7 for a metal's p."}, "notes": ["Our DFT code projects the states on free atoms' orbitals, made orthogonal by Löwdin's method, and our own script averages over energy, so counts and shares are approximate.", "A shell's centre is the mean energy of the middle 80% of its filled states, over all its element's atoms, and its marks are the means around their 10% and 90% points. Its count includes its share of the bonds, so a formally empty shell has one too.", "Energies are from the Fermi level, and states are counted down to −12 eV, or −17 for Si 3p. A shell may have gaps between its marks, so its centre is a mean and needn't be a level. Weight in a distant band can pull a mark far out, and the centre too.", "Densities of states are of both spins, and are converged to about 5%, except beside narrow peaks and in dips. Those at the Fermi level are averaged over about 0.1 eV, so beside a steep edge they take in its tail.", "These states are calculated without spin–orbit coupling, which would split Pt 5d."], "caution": "Some of these results are doubtful; see the notes after them.", "structure": {"cell": {"a": 12.607}, "sites": [["Mg", "4a", 0, 0, 0], ["Mg", "16e", 0.3437, 0.3437, 0.3437], ["Pt", "16e", 0.1264, 0.1264, 0.1264], ["Pt", "24f", 0.268, 0, 0], ["Si", "16e", 0.5721, 0.5721, 0.5721], ["Si", "48h", 0.1834, 0.1834, 0.9559]], "relaxed_in": "r²SCAN", "starting_structure": "a measured one from the Crystallography Open Database"}, "values": {"filled_shells": {"Pt 5d": {"electrons_per_atom": 9.0, "centre_eV": -5.13, "lower_mark_eV": -7.4, "upper_mark_eV": -3.0}, "Si 3p": {"electrons_per_atom": 2.9, "centre_eV": -5.4, "lower_mark_eV": -10.0, "upper_mark_eV": -1.9}}, "states_at_the_fermi_level_per_eV_per_atom": 0.17, "mean_states_per_eV_per_atom_in_ranges_from_the_fermi_level": {"−1.5 to 0 eV": 0.12, "−0.3 to 0 eV": 0.077, "0 to 0.3 eV": 0.25, "0 to 1.5 eV": 0.32}, "shares_at_the_fermi_level_percent": {"Si 3p": 38, "Pt 5d": 21, "the rest": 42}, "states_at_the_fermi_level_per_eV_per_atom_of_its_element": {"Pt 5d": 0.11, "Si 3p": 0.12}}, "ground_state": {"method": "r²SCAN", "program": "our DFT code", "energy_above_hull_meV_per_atom": 0, "magnetic_order": "none"}, "notes_on_the_results": {"notes": ["Within 1.5 eV of the Fermi level the density of states, per eV and atom and averaged over about 0.1 eV, is highest (0.46) at +1.10 eV. Within 1.5 eV of the Fermi level it is lowest (0.015) at −0.90 eV.", "The rest of the states lies in shells that aren't named, such as most elements' outer s, or in no orbital, as between the atoms. At the Fermi level it is so large that the named shells are a poor description. Most metals' empty p shells aren't projected on, so their neighbours' counts and shares take in part of that weight."]}, "run_times": {"this_property": ["Our DFT code, r²SCAN single point with density of states (31 atoms, 5×5×5 k-mesh, 9×9×9 k-mesh for the density of states): 47 s on 16 vCPUs (AMD EPYC)."]}}